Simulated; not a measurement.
{"material": "amorphous Ta₀.₈Dy₀.₂O₂.₃ on 4H-SiC", "family": "amorphous insulators on GaN and silicon carbide", "design": {"channel": "4H-SiC", "host": "Ta", "guest": "Dy", "share": 0.2, "nitrogen": 0}, "what": "one cell of amorphous Ta₀.₈Dy₀.₂O₂.₃", "formula": "Dy6Ta24O69", "method": "Quenched from the melt with the learned potential PET-MAD, which also gave the vibrations, and relaxed with its cell in r²SCAN (our DFT code). The gap with vibrations is from one snapshot, so its difference from the gap at rest is noisy. A gap is at Γ. It passes over one filled level for every 20 anions, and up to as many empty ones that are spread over fewer than ten atoms. The optical permittivity is from r²SCAN in VASP.", "check_against_measurements": {"summary": "Barriers for holes were compared with 18 photoemission values from three groups, mostly of simple oxides on GaN. A change of insulator within one group's values was 0.63 eV off, against 1.03 eV for predicting no change, but among the metal oxides alone it was hardly better than predicting no change. Barriers for electrons failed the same check (1.6 eV off, no better than no change), and oxynitrides, the interface's own dipole and the other properties are unchecked.", "properties": {"barrier for holes": {"bar": "missed, with an error in a change of 0.63 eV, where 0.5 was allowed and predicting no change gives 1.03", "least_change_taken_as_resolved": "0.65 eV"}}, "failed": {"barrier for electrons": "an error in a change of 1.63 eV, against a bar of 0.50 and 1.60 for predicting no change"}}, "known_limit": "Against 12 measured cases on GaN and SiC, ten of this method's conduction edges were within about 0.8 eV, as often high as low. MgO's was about 3 eV too low, and that of an oxide of Al and Ti 1.5 eV too high. So a change in the barrier for electrons between insulators was no better than predicting none. Where our DFT code holds a lanthanide's 4f shell in the core, it uses pslibrary's PAW files with an added f projector. That projector was set by agreement with VASP, so a repeat in VASP isn't wholly independent.", "caveats": ["The learned potential treated Dy as Y. DFT has Dy with its 4f shell in the core, so the edges leave out any 4f levels.", "By our own rule, a cell is partly crystallised if its cations' strongest Bragg peak is over half a perfect crystal's. Glassy ones have 0.15 to 0.4 of it, and some lie between.", "The hybrid's gaps of these glasses can miss those of real films by about 2 eV either way. Silica's is 9.9 eV against a measured 8.9 (Afanas'ev and Stesmans, 2000), and MgO's barriers on GaN are 2.3 eV for holes and 0.1 for electrons, against a measured 1.2 and 2.8 (Supardan and colleagues, 2019)."], "quench_ps": 13.8, "partly_crystallised": false, "density_g_cm3": 7.514, "optical_permittivity_zz": 4.023, "gap_ev": {"r2scan": 3.803, "hse06": 4.884, "dielectric_dependent_pbe0": 5.641, "dielectric_dependent_pbe0_with_vibrations": 5.381}, "cations": {"Dy": {"anions_around": 7.333, "median_bond_angstrom": 2.341}, "Ta": {"anions_around": 5.667, "median_bond_angstrom": 1.974}}, "largest_force_left_ev_angstrom": 0.035, "structure_from_learned_potential": {"lattice_angstrom": [[11.261, 0.0, 0.0], [0.0, 11.261, 0.0], [0.0, 0.0, 11.261]], "sites_fractional": [["O", 0.4205, 0.8098, 0.7285], ["Ta", 0.515, 0.415, 0.2815], ["Ta", 0.8419, 0.8924, 0.7463], ["Ta", 0.8085, 0.4589, 0.938], ["O", 0.3053, 0.1017, 0.6522], ["O", 0.2804, 0.3943, 0.0985], ["O", 0.8391, 0.4498, 0.3032], ["Ta", 0.2263, 0.4754, 0.2244], ["Dy", 0.4463, 0.3519, 0.0014], ["O", 0.9181, 0.8046, 0.8997], ["O", 0.8299, 0.7479, 0.6644], ["O", 0.2219, 0.1983, 0.2635], ["Ta", 0.2712, 0.9436, 0.9958], ["Ta", 0.1046, 0.0807, 0.3174], ["O", 0.6682, 0.4064, 0.8705], ["O", 0.558, 0.1911, 0.6186], ["O", 0.9987, 0.2145, 0.2977], ["O", 0.2296, 0.8598, 0.5667], ["Ta", 0.0861, 0.367, 0.7586], ["O", 0.8758, 0.3522, 0.0525], ["Ta", 0.9402, 0.966, 0.9913], ["Dy", 0.3574, 0.4911, 0.7517], ["O", 0.4131, 0.8468, 0.9611], ["O", 0.3819, 0.1519, 0.4184], ["O", 0.947, 0.0184, 0.832], ["O", 0.4449, 0.3146, 0.809], ["O", 0.3503, 0.7433, 0.3962], ["O", 0.1192, 0.7979, 0.3468], ["O", 0.7792, 0.2292, 0.2195], ["Ta", 0.7678, 0.6028, 0.3246], ["O", 0.295, 0.6187, 0.6035], ["O", 0.3617, 0.44, 0.3327], ["Ta", 0.3925, 0.7675, 0.5602], ["O", 0.7004, 0.7803, 0.3227], ["O", 0.7772, 0.1651, 0.4682], ["O", 0.924, 0.4131, 0.8239], ["O", 0.0944, 0.0002, 0.0326], ["Ta", 0.3745, 0.1273, 0.241], ["O", 0.9026, 0.86, 0.4459], ["O", 0.6069, 0.5484, 0.3283], ["O", 0.2803, 0.6292, 0.1924], ["O", 0.5392, 0.6992, 0.5461], ["Ta", 0.8149, 0.1862, 0.6387], ["O", 0.0611, 0.4338, 0.1896], ["O", 0.9727, 0.2121, 0.6553], ["O", 0.61, 0.7212, 0.8973], ["Dy", 0.4606, 0.668, 0.0494], ["O", 0.4437, 0.8385, 0.2102], ["O", 0.9006, 0.6927, 0.2658], ["Dy", 0.1226, 0.0618, 0.7149], ["O", 0.7355, 0.9113, 0.895], ["O", 0.4173, 0.5372, 0.924], ["Ta", 0.6909, 0.1543, 0.3288], ["O", 0.5377, 0.0323, 0.8546], ["O", 0.4742, 0.9303, 0.5267], ["O", 0.0928, 0.0356, 0.4727], ["O", 0.603, 0.2258, 0.0072], ["O", 0.747, 0.9851, 0.2846], ["O", 0.7311, 0.1759, 0.7938], ["Ta", 0.1537, 0.5314, 0.546], ["O", 0.1723, 0.4766, 0.838], ["O", 0.0087, 0.8953, 0.6646], ["O", 0.5987, 0.2927, 0.3654], ["O", 0.8515, 0.8473, 0.0996], ["O", 0.1391, 0.2269, 0.8189], ["Ta", 0.8748, 0.8605, 0.282], ["Ta", 0.6735, 0.0978, 0.9458], ["Ta", 0.7677, 0.7335, 0.9772], ["O", 0.754, 0.3507, 0.64], ["O", 0.8313, 0.0888, 0.0254], ["Dy", 0.6955, 0.8056, 0.5264], ["O", 0.5341, 0.4586, 0.6515], ["O", 0.2222, 0.8179, 0.0966], ["Ta", 0.9249, 0.3404, 0.2121], ["O", 0.8084, 0.609, 0.8499], ["Ta", 0.4332, 0.0905, 0.5602], ["O", 0.255, 0.9791, 0.2822], ["Ta", 0.5896, 0.3285, 0.7237], ["O", 0.7841, 0.6156, 0.4836], ["O", 0.3487, 0.0721, 0.0791], ["Ta", 0.6005, 0.893, 0.204], ["O", 0.6512, 0.876, 0.699], ["O", 0.0593, 0.6759, 0.5562], ["O", 0.993, 0.9772, 0.2432], ["O", 0.6132, 0.9888, 0.0743], ["O", 0.2242, 0.958, 0.8433], ["O", 0.2155, 0.3931, 0.6303], ["Ta", 0.541, 0.8656, 0.8276], ["O", 0.0098, 0.4648, 0.6155], ["O", 0.5402, 0.0558, 0.2874], ["O", 0.8095, 0.0127, 0.6319], ["Ta", 0.0734, 0.8383, 0.5213], ["Ta", 0.2628, 0.8016, 0.2651], ["Dy", 0.8428, 0.5463, 0.661], ["O", 0.1501, 0.4973, 0.3899], ["O", 0.5284, 0.478, 0.1278], ["O", 0.6395, 0.7554, 0.1064], ["O", 0.7887, 0.5833, 0.0629], ["O", 0.4521, 0.2648, 0.1922]]}, "structure_after_r2scan": {"lattice_angstrom": [[10.862, 0.128, -0.157], [0.128, 11.008, 0.043], [-0.157, 0.043, 11.873]], "sites_fractional": [["O", 0.4165, 0.7572, 0.7338], ["Ta", 0.5225, 0.4072, 0.2702], ["Ta", 0.8508, 0.8652, 0.7545], ["Ta", 0.8302, 0.4521, 0.9368], ["O", 0.2921, 0.1258, 0.6318], ["O", 0.2703, 0.4158, 0.1023], ["O", 0.7912, 0.4638, 0.278], ["Ta", 0.2164, 0.4679, 0.2368], ["Dy", 0.4276, 0.3611, 0.9971], ["O", 0.9342, 0.7897, 0.9032], ["O", 0.8572, 0.7332, 0.6559], ["O", 0.2228, 0.2231, 0.2531], ["Ta", 0.2749, 0.9442, 0.9962], ["Ta", 0.1002, 0.1098, 0.3152], ["O", 0.683, 0.389, 0.8876], ["O", 0.5499, 0.2075, 0.6228], ["O", 0.9943, 0.2494, 0.3199], ["O", 0.2298, 0.8809, 0.5763], ["Ta", 0.1064, 0.3904, 0.76], ["O", 0.8868, 0.3435, 0.0562], ["Ta", 0.9393, 0.9663, 0.9821], ["Dy", 0.3773, 0.5319, 0.7536], ["O", 0.4099, 0.8309, 0.9609], ["O", 0.3901, 0.1462, 0.4075], ["O", 0.9536, 0.0023, 0.8263], ["O", 0.4392, 0.3375, 0.8031], ["O", 0.3393, 0.7792, 0.4013], ["O", 0.0945, 0.8217, 0.3181], ["O", 0.7865, 0.2162, 0.2195], ["Ta", 0.7328, 0.6272, 0.3365], ["O", 0.2968, 0.6252, 0.5851], ["O", 0.3669, 0.4198, 0.3253], ["Ta", 0.3891, 0.7746, 0.5577], ["O", 0.6572, 0.7892, 0.35], ["O", 0.7615, 0.126, 0.4711], ["O", 0.9364, 0.4107, 0.8225], ["O", 0.0986, 0.0038, 0.0219], ["Ta", 0.3731, 0.1292, 0.237], ["O", 0.8967, 0.8752, 0.4333], ["O", 0.5721, 0.5594, 0.3265], ["O", 0.2609, 0.6315, 0.2279], ["O", 0.5404, 0.7065, 0.5414], ["Ta", 0.795, 0.1636, 0.6334], ["O", 0.044, 0.453, 0.204], ["O", 0.9576, 0.1724, 0.6441], ["O", 0.6143, 0.7151, 0.9353], ["Dy", 0.4717, 0.662, 0.0629], ["O", 0.4416, 0.8295, 0.2032], ["O", 0.8798, 0.6957, 0.2739], ["Dy", 0.1277, 0.0631, 0.7195], ["O", 0.7496, 0.9035, 0.8985], ["O", 0.424, 0.548, 0.9291], ["Ta", 0.6985, 0.1358, 0.3231], ["O", 0.5332, 0.0006, 0.8363], ["O", 0.4843, 0.94, 0.5588], ["O", 0.0901, 0.0395, 0.456], ["O", 0.5671, 0.207, 0.9776], ["O", 0.7626, 0.9698, 0.2653], ["O", 0.7141, 0.1688, 0.79], ["Ta", 0.1478, 0.5353, 0.54], ["O", 0.1954, 0.4912, 0.8461], ["O", 0.0049, 0.9023, 0.6525], ["O", 0.6087, 0.2828, 0.3557], ["O", 0.8822, 0.8435, 0.0983], ["O", 0.1417, 0.2364, 0.8078], ["Ta", 0.919, 0.8611, 0.2745], ["Ta", 0.6591, 0.0798, 0.9346], ["Ta", 0.7881, 0.7251, 0.9881], ["O", 0.7554, 0.3344, 0.6422], ["O", 0.8248, 0.0932, 0.0066], ["Dy", 0.6987, 0.8234, 0.537], ["O", 0.5835, 0.4861, 0.6954], ["O", 0.2229, 0.818, 0.0978], ["Ta", 0.9031, 0.3567, 0.2146], ["O", 0.8005, 0.6077, 0.8534], ["Ta", 0.43, 0.106, 0.5566], ["O", 0.2517, 0.9927, 0.2748], ["Ta", 0.5978, 0.3266, 0.7477], ["O", 0.7706, 0.6135, 0.4856], ["O", 0.3509, 0.0685, 0.0824], ["Ta", 0.6071, 0.8851, 0.2018], ["O", 0.6623, 0.8075, 0.7263], ["O", 0.0716, 0.6924, 0.5134], ["O", 0.9956, 0.0189, 0.2269], ["O", 0.6136, 0.973, 0.0671], ["O", 0.2407, 0.9711, 0.8473], ["O", 0.2294, 0.4135, 0.6416], ["Ta", 0.5334, 0.8302, 0.8298], ["O", 0.0072, 0.4856, 0.6272], ["O", 0.5458, 0.0483, 0.2781], ["O", 0.773, 0.9842, 0.6524], ["Ta", 0.0694, 0.8634, 0.5152], ["Ta", 0.2615, 0.8085, 0.2578], ["Dy", 0.806, 0.5387, 0.6651], ["O", 0.1515, 0.4677, 0.4024], ["O", 0.5376, 0.471, 0.122], ["O", 0.6678, 0.7367, 0.1349], ["O", 0.8354, 0.5774, 0.0571], ["O", 0.4567, 0.2609, 0.1785]]}, "run_times": ["r²SCAN and HSE06 on the channel's crystal in our DFT code (8 atoms): 8 s on 16 vCPUs (Intel Xeon).", "melt, quench and vibrations of the glass with PET-MAD, 6 runs (99 atoms): 904 to 1,791 s each on 4 vCPUs (AMD EPYC, Intel Xeon).", "r²SCAN relaxation of the glass in our DFT code, 6 runs (99 atoms): 197 to 873 s each on 16 vCPUs (Intel Xeon).", "levels of the glass in our DFT code, once with HSE06 and twice with dielectric-dependent PBE0, 6 runs (99 atoms): 336 to 474 s each on 16 vCPUs (Intel Xeon).", "melt and quench of the insulator on the channel with PET-MAD, 10 runs (279 atoms): 509 to 1,966 s each on 16 vCPUs (AMD EPYC, Intel Xeon).", "r²SCAN relaxation of the stack in our DFT code, 10 runs (375 atoms): 226 to 794 s each on 16 vCPUs (Intel Xeon)."]}